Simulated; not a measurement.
{"formula": "BaAg2SiTe2S2", "space_group": "C2", "property": "Bader charges", "method": {"name": "r²SCAN+rVV10, with Bader's analysis of the density", "program": "our DFT code", "known_error": "In our tests on over 100 crystals, our DFT code's and VASP's mean charges of an element differed by 0.01 e in the median, and by about 0.3 e at most, in perchlorates, where our DFT code's match a calculation with all the electrons."}, "notes": ["A Bader charge is not an oxidation state: in a salt it's usually smaller, and in an alloy it also counts how the atoms share the space.", "Our own script averages the atoms' charges, and gives any maximum of the density on a bond between two like atoms of a non-metal or metalloid to those atoms.", "The values leave out spin–orbit coupling.", "The remaining notes are on the crystal's structure and ground state.", "r²SCAN+rVV10 puts Cu's and Ag's filled d levels too high, so such a compound's gap is typically 0.6 to 1.1 eV too narrow, and can close."], "structure": {"cell": {"a": 10.707, "b": 7.054, "c": 7.088, "beta": 126.57}, "sites": [["Ag", "4c", 0.1909, 0, 0.6704], ["Ba", "2a", 0, 0.0777, 0], ["Si", "2b", 0, 0.4816, 0.5], ["Te", "4c", 0.1336, 0.6969, 0.8514], ["S", "4c", 0.1617, 0.318, 0.4877]], "relaxed_in": "r²SCAN+rVV10", "starting_structure": "a calculated one from the Open Quantum Materials Database"}, "values": {"mean_charges_e": {"Ag": 0.26, "Ba": 1.48, "Si": 1.91, "Te": -0.71, "S": -1.24}, "mean_basin_volumes_Å3": {"Ag": 22.3, "Ba": 27.9, "Si": 9.8, "Te": 37.9, "S": 28.5}}, "ground_state": {"method": "r²SCAN+rVV10", "program": "our DFT code", "energy_above_hull_meV_per_atom": 85, "magnetic_order": "none"}, "run_times": {"this_property": ["Our DFT code, r²SCAN+rVV10 single point with Bader charges (8 atoms, 192 k-points): 85 s on 4 vCPUs (Intel Xeon)."]}}